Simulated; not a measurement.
{"formula": "Ba2YGaTe5", "space_group": "Cmc2_1", "property": "relaxed structure and ground state", "method": {"name": "RPBE", "program": "dft", "in_general": "The crystal is relaxed with density functional theory in a plane-wave PAW code, using RPBE, a GGA functional, with spin. DFT starts from a learned potential's guess (PET-MAD or PET-OMat) where that lies near the starting structure, and from the starting structure too where the guess goes far. A few collinear magnetic orders are tried wherever a moment survives, and the relaxation keeps the starting symmetry unless such an order lowers it. All this is at 0 K, for perfectly ordered crystals, without zero-point energy, spin–orbit coupling, a Hubbard U or long-range dispersion forces.", "caveats": ["Spin–orbit coupling, which is left out, may narrow this gap. In our tests on 257 tellurides, pooled over methods from PBE and r²SCAN to hybrids and G₀W₀, it took 0.2 eV off the gap in the median, and up to 0.6."]}, "structure": {"cell": {"a": 4.549, "b": 21.098, "c": 14.466}, "sites": [["Ba", "4a", 0, 0.1243, 0], ["Ba", "4a", 0, 0.1234, 0.3627], ["Y", "4a", 0, 0.2055, 0.6602], ["Ga", "4a", 0, 0.4354, 0.2575], ["Te", "4a", 0, 0.0512, 0.6497], ["Te", "4a", 0, 0.296, 0.0159], ["Te", "4a", 0, 0.3119, 0.3129], ["Te", "4a", 0, 0.349, 0.68], ["Te", "4a", 0, 0.5027, 0.9149]], "relaxed_in": "RPBE", "starting_structure": "a measured one from the Crystallography Open Database", "before_relaxation": {"space_group": "Cmc2_1", "cell": {"a": 4.441, "b": 20.035, "c": 14.053}, "sites": [["Ba", "4a", 0, 0.1209, 0], ["Ba", "4a", 0, 0.1275, 0.3618], ["Y", "4a", 0, 0.2049, 0.6622], ["Ga", "4a", 0, 0.4413, 0.2583], ["Te", "4a", 0, 0.0449, 0.6501], ["Te", "4a", 0, 0.296, 0.0171], ["Te", "4a", 0, 0.3128, 0.3164], ["Te", "4a", 0, 0.3527, 0.6797], ["Te", "4a", 0, 0.4982, 0.919]]}}, "values": {"volume_Å3_per_atom": 38.57, "density_g_per_cm3": 5.12, "formation_energy_eV_per_atom": -1.317, "band_gap_eV": 0.62, "least_direct_gap_eV": 0.62, "magnetic_order": "none"}, "measured": ["Measured at 153 K: a = 4.441 Å, b = 20.035 Å and c = 14.053 Å (Yin et al., Inorganic Chemistry, 2012; COD 4330899). The relaxed volume is 11.0% larger. In the measured cell, the relaxed fractional coordinates put every atom within 0.13 Å of its measured place."], "notes_on_the_results": {"notes": ["Relaxed Ba₂YGaTe₅: space group Cmc2_1, 18 atoms in the primitive cell, 38.57 Å³ per atom, 5.12 g/cm³", "Neighbours: Ba1 has 8 Te (7 at 3.50 to 3.78 and 1 at 4.29 Å). Ba2 has 8 Te (6 at 3.54 to 3.60 and 2 at 4.04 to 4.42 Å) [1 more Te at 4.80 Å]. Y has 6 Te at 3.04 to 3.26 Å [YTe₆ octahedron, angles 85 to 95°]. Ga has 4 Te (1 at 2.63, 1 at 2.73 and 2 at 2.77 Å) [GaTe₄ tetrahedron, angles 103 to 116°]. Te1 has 2 Ga at 2.77 Å (110° apart), 1 Y at 3.26 Å and 2 Ba at 4.29 and 4.42 Å. Te2 has 2 Y at 3.09 Å (95° apart) and 3 Ba (2 at 3.60 and 1 at 3.63 Å). Te3 has 1 Ga at 2.73 Å, 2 Y at 3.19 Å and 3 Ba (2 at 3.78 and 1 at 4.04 Å). Te4 has 1 Y at 3.04 Å and 4 Ba (2 at 3.50 and 2 at 3.54 Å). Te5 has 1 Ga at 2.63 Å and 4 Ba (2 at 3.58 and 2 at 3.64 Å). The shortest Y–Ga distance is 4.00 Å.", "Formation energy: −1.317 eV per atom, from bcc Ba (space group Im-3m), hcp Y (space group P6_3/mmc), α-Ga (space group Cmce) and trigonal Te (space group P3_121).", "Magnetism: no moments survive from a start with parallel spins.", "Band gap (RPBE): 0.62 eV, direct, at Γ. Spin–orbit coupling, which is left out, may narrow this gap. In our tests on 257 tellurides, pooled over methods from PBE and r²SCAN to hybrids and G₀W₀, it took 0.2 eV off the gap in the median, and up to 0.6."]}, "run_times": {"this_calculation": ["RPBE single point, 2 runs (18 atoms): 65 s (20 k-points, spin-polarised) and 2.5 min (80 k-points) on 4 vCPUs (Intel Xeon).", "RPBE relaxation, 2 runs (18 atoms): 32 s (81 k-points, 2 steps) and 46 s (40 k-points, 9 steps) on 16 vCPUs (Intel Xeon).", "RPBE single point with band energies (18 atoms, 40 k-points, bands at 66 k-points): 24 s on 16 vCPUs (AMD EPYC).", "RPBE single point with band energies (18 atoms, 40 k-points, bands at 16 k-points): 89 s on 4 vCPUs (Intel Xeon).", "Together these used 48 vCPU-minutes."]}}